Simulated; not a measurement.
{"series": "AlH3* + NiCl2* → AlH3Cl* + NiCl*, on the clean faces of conductors", "what_changes": "the face", "about": "These values are gathered from the members' own records, and the series may have further members that aren't given here. A pair of members is compared in the methods that have both. The methods disagree on it if two put it in opposite orders, each by more than any stated margin, and it's otherwise too close to tell if one is within that margin. Signs are counted likewise. A percentage is null where the mean size is within the margin. Agreement between methods doesn't show that they're right.", "quantities": [{"quantity": "the reaction's energy, in eV", "methods_and_checks": ["Plane-wave PAW DFT. rev-vdW-DF2 made the structures and vibrations, from starts that learned potentials proposed, and r²SCAN+rVV10, optB88-vdW and RPBE are single points on those structures. optB88-vdW is close kin to rev-vdW-DF2, so their agreement shows little, and RPBE has no dispersion, so it binds large fragments too weakly. A star marks what is adsorbed. Each fragment is alone in its cell on a clean face, where a film that grows is crowded and rough. Energies are electronic, with no zero-point energy unless they say so. Against 9 binding energies of H, O and small molecules on Ru, Rh and Ir, derived from measurements, the mean absolute error was 0.33 eV (29% of the mean size) in rev-vdW-DF2, 0.49 (43%) in r²SCAN+rVV10, 0.33 (29%) in optB88-vdW and 0.29 (25%) in RPBE. In rev-vdW-DF2, all of them were too strong. RPBE's error is mostly that of NH₃ and two alkanes, which it binds too weakly or not at all. In rev-vdW-DF2, 7 differences between them of over 0.2 eV (0.61 on average) were 25% off, and 100% had the right sign. So rev-vdW-DF2 missed our pass mark (0.2 eV and 25%, with differences under 50% off and 85% right in sign). Trends between faces are barely tested. No measured case had a halogen, a precursor or a large ligand, or was on Mo or a compound. In all 26 whole reactions that were checked against tabulated enthalpies (of metal halides, carbonyls and RuO₄), all four methods put the way from the gaseous precursor to the film too far uphill, by a mean 1.6 to 1.9 eV a molecule (47% to 57% of the mean size). Their spread doesn't show this error, and how it's shared among the steps is unknown."], "members": [{"member": "NiAl(100)", "rev-vdW-DF2": 0.01, "r²SCAN+rVV10": 0.08, "optB88-vdW": -0.03, "RPBE": -0.25}, {"member": "NiAl(110)", "rev-vdW-DF2": -0.43, "r²SCAN+rVV10": -0.52, "optB88-vdW": -0.4, "RPBE": -0.54}, {"member": "Ni₂Al₃(10-11)", "rev-vdW-DF2": -0.03, "r²SCAN+rVV10": -0.05, "optB88-vdW": -0.05, "RPBE": -0.19}], "agreement": {"margin": 0.05, "all methods but RPBE": {"on_each_member's_sign": {"agree": 1, "disagree": 0, "too_close_to_tell": 2}, "on_each_pair's_order": {"agree": 2, "disagree": 0, "too_close_to_tell": 1}}, "all methods": {"on_each_member's_sign": {"agree": 1, "disagree": 1, "too_close_to_tell": 1}, "on_each_pair's_order": {"agree": 2, "disagree": 1}}, "r²SCAN+rVV10 against rev-vdW-DF2": {"on_each_member's_sign": {"agree": 1, "disagree": 0, "too_close_to_tell": 2}, "on_each_pair's_order": {"agree": 2, "disagree": 0, "too_close_to_tell": 1}, "mean_difference": -0.0133, "mean_absolute_difference_as_percent_of_the_mean_size": 38.3, "mean_absolute_difference_in_changes_between_members_as_percent_of_their_mean_size": 36.4}, "optB88-vdW against rev-vdW-DF2": {"on_each_member's_sign": {"agree": 1, "disagree": 0, "too_close_to_tell": 2}, "on_each_pair's_order": {"agree": 2, "disagree": 0, "too_close_to_tell": 1}, "mean_difference": -0.01, "mean_absolute_difference_as_percent_of_the_mean_size": 19.1, "mean_absolute_difference_in_changes_between_members_as_percent_of_their_mean_size": 15.9}, "RPBE against rev-vdW-DF2": {"on_each_member's_sign": {"agree": 1, "disagree": 0, "too_close_to_tell": 2}, "on_each_pair's_order": {"agree": 2, "disagree": 0, "too_close_to_tell": 1}, "mean_difference": -0.177, "mean_absolute_difference_as_percent_of_the_mean_size": 112.8, "mean_absolute_difference_in_changes_between_members_as_percent_of_their_mean_size": 34.1}}}, {"quantity": "the barrier, as the rise from the reactants to the highest of them, the top and the products, in eV", "methods_and_checks": ["Plane-wave PAW DFT. rev-vdW-DF2 made the structures and vibrations, from starts that learned potentials proposed, and r²SCAN+rVV10, optB88-vdW and RPBE are single points on those structures. optB88-vdW is close kin to rev-vdW-DF2, so their agreement shows little, and RPBE has no dispersion, so it binds large fragments too weakly. A star marks what is adsorbed. Each fragment is alone in its cell on a clean face, where a film that grows is crowded and rough. Energies are electronic, with no zero-point energy unless they say so. Against 15 barriers of small molecules on Ru, Rh, Ir and NiAl, derived from measurements (three are those of functionals that match molecular beams, one of them RPBE), the mean absolute error was 0.41 eV (46% of the mean size) in rev-vdW-DF2, 0.50 (55%) in r²SCAN+rVV10, 0.35 (39%) in optB88-vdW and 0.16 (18%) in RPBE. On average rev-vdW-DF2 put the 7 from the gas 0.56 eV (77%) too low, the 5 splittings on the surface 0.29 eV (31%) too low and the 3 recombinations 0.28 eV (22%) too high. In rev-vdW-DF2, 29 differences between them of over 0.2 eV (0.87 on average) were 58% off, and 86% had the right sign. So rev-vdW-DF2 missed our pass mark (0.2 eV and 25%, with differences under 50% off and 85% right in sign). RPBE met it. Trends between faces are barely tested. No measured case had a halogen, a precursor or a large ligand, or was on Mo or a silicide. In all 26 whole reactions that were checked against tabulated enthalpies (of metal halides, carbonyls and RuO₄), all four methods put the way from the gaseous precursor to the film too far uphill, by a mean 1.6 to 1.9 eV a molecule (47% to 57% of the mean size). Their spread doesn't show this error, and how it's shared among the steps is unknown."], "members": [{"member": "NiAl(100)", "rev-vdW-DF2": 0.52, "r²SCAN+rVV10": 0.64, "optB88-vdW": 0.48, "RPBE": 0.47}, {"member": "NiAl(110)", "note": "On a rigid slab the saddle has no imaginary mode, so its lowest one is left out of the rates. ", "rev-vdW-DF2": 0.14, "r²SCAN+rVV10": 0.11, "optB88-vdW": 0.24, "RPBE": 0.3}, {"member": "Ni₂Al₃(10-11)", "rev-vdW-DF2": 0.56, "r²SCAN+rVV10": 0.67, "optB88-vdW": 0.52, "RPBE": 0.59}], "agreement": {"margin": 0.05, "all methods but RPBE": {"on_each_member's_sign": {"agree": 3, "disagree": 0}, "on_each_pair's_order": {"agree": 2, "disagree": 0, "too_close_to_tell": 1}}, "all methods": {"on_each_member's_sign": {"agree": 3, "disagree": 0}, "on_each_pair's_order": {"agree": 2, "disagree": 0, "too_close_to_tell": 1}}, "r²SCAN+rVV10 against rev-vdW-DF2": {"on_each_member's_sign": {"agree": 3, "disagree": 0}, "on_each_pair's_order": {"agree": 2, "disagree": 0, "too_close_to_tell": 1}, "mean_difference": 0.0667, "mean_absolute_difference_as_percent_of_the_mean_size": 21.3, "mean_absolute_difference_in_changes_between_members_as_percent_of_their_mean_size": 35.7}, "optB88-vdW against rev-vdW-DF2": {"on_each_member's_sign": {"agree": 3, "disagree": 0}, "on_each_pair's_order": {"agree": 2, "disagree": 0, "too_close_to_tell": 1}, "mean_difference": 0.00667, "mean_absolute_difference_as_percent_of_the_mean_size": 14.8, "mean_absolute_difference_in_changes_between_members_as_percent_of_their_mean_size": 33.3}, "RPBE against rev-vdW-DF2": {"on_each_member's_sign": {"agree": 3, "disagree": 0}, "on_each_pair's_order": {"agree": 2, "disagree": 0, "too_close_to_tell": 1}, "mean_difference": 0.0467, "mean_absolute_difference_as_percent_of_the_mean_size": 19.7, "mean_absolute_difference_in_changes_between_members_as_percent_of_their_mean_size": 50.0}}}]}